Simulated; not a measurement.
{"formula": "SrCoAl2", "space_group": "Cmcm", "property": "Bader charges", "method": {"name": "r²SCAN, with Bader's analysis of the density", "program": "our DFT code", "known_error": "In our tests on over 100 crystals, our DFT code's and VASP's mean charges of an element differed by 0.01 e in the median, and by about 0.3 e at most, in perchlorates, where our DFT code's match a calculation with all the electrons."}, "notes": ["A Bader charge is not an oxidation state: in a salt it's usually smaller, and in an alloy it also counts how the atoms share the space.", "Our own script averages the atoms' charges, and gives any maximum of the density on a bond between two like atoms of a non-metal or metalloid to those atoms.", "Electrons between the atoms, as in an electride, count as an atom's unless the density has a maximum there.", "The remaining notes are on the crystal's structure and ground state.", "r²SCAN puts the magnetic metals Cr, Fe and Co too low in energy beside many of their compounds, so one that has been made can seem unstable, most of all where that element is among its competing phases."], "caution": "The crystal's structure or ground state is in some doubt; see the notes after the results.", "structure": {"cell": {"a": 4.109, "b": 11.392, "c": 7.146}, "sites": [["Sr", "4c", 0, 0.044, 0.25], ["Co", "4c", 0, 0.7772, 0.25], ["Al", "8f", 0, 0.3114, 0.0651]], "relaxed_in": "r²SCAN", "starting_structure": "a calculated one from the Alexandria database"}, "values": {"mean_charges_e": {"Sr": 1.3, "Co": -2.92, "Al": 0.81}, "mean_basin_volumes_Å3": {"Sr": 20.5, "Co": 29.6, "Al": 16.8}}, "ground_state": {"method": "r²SCAN", "program": "our DFT code", "energy_above_hull_meV_per_atom": 162, "magnetic_order": "antiferromagnetic"}, "notes_on_the_results": {"notes": ["The remaining notes are on the crystal's structure and ground state.", "Only some starts reach its moments, and DFT often gives such a metal moments that the real one lacks, so this one's may not be real."]}, "run_times": {"this_property": ["Our DFT code, r²SCAN single point with Bader charges (8 atoms, 540 k-points, spin-polarised): 24 s on 16 vCPUs (AMD EPYC)."]}}